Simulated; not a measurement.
{"formula": "Bi2SnS4", "space_group": "Pnma", "property": "refractive index and optical absorption", "method": {"name": "r²SCAN+rVV10 by independent particles, moved to HSE06's gap, without excitons, local fields, phonons or spin–orbit coupling", "program": "dft", "known_error": "In our tests on 54 crystals with direct gaps over 1.2 eV, it missed the refractive index measured below the gap by 3% on average, while Abbe numbers were about a quarter too high, and absorption near the edge was often only half the measured."}, "notes": ["If p, d or f levels of Bi form a band edge, spin–orbit coupling mixes them, which can brighten a weak or forbidden transition, though not one that parity forbids, and can shrink the spread between polarisations.", "The onsets share the error of HSE06's gap. In our tests on 56 compounds of Tl, Pb or Bi, HSE06 without spin–orbit coupling missed the measured gap by 0.5 eV on average, and was usually too wide.", "Coordinates of k are in the reciprocal axes of the conventional cell.", "The remaining notes are on the crystal's structure and ground state.", "The ground state's band edges weren't searched for again with spin–orbit coupling, so its gap with that may be too wide. The ground state's two gaps alone don't show whether spin–orbit coupling has inverted the bands.", "Without spin–orbit coupling, the gap in r²SCAN+rVV10 of a compound of Pb, Bi or Po can be far wider than the real one, as it is in PbTe and Bi₂Te₃.", "With spin–orbit coupling a gap in r²SCAN+rVV10 is usually too narrow, unless the bands are inverted, so it needn't be nearer the real one than the gap without."], "caution": "Some of these results are doubtful; see the notes after them.", "structure": {"cell": {"a": 11.884, "b": 4.042, "c": 14.425}, "sites": [["Bi", "4c", 0.0694, 0.25, 0.1069], ["Bi", "4c", 0.0949, 0.25, 0.5977], ["Sn", "4c", 0.2345, 0.25, 0.8428], ["S", "4c", 0.0221, 0.25, 0.7872], ["S", "4c", 0.0548, 0.25, 0.4069], ["S", "4c", 0.2614, 0.25, 0.2058], ["S", "4c", 0.3441, 0.25, 0.4839]], "relaxed_in": "r²SCAN+rVV10", "starting_structure": "a guess, made by putting other elements into another crystal's structure, and relaxing or resizing it with learned potentials"}, "values": {"refractive_index_at_long_wavelengths": 3.71, "electronic_permittivity": 13.8, "refractive_index_at_589_nm": 4.97, "refractive_index_at_589_nm_by_polarisation": {"along a": 4.84, "along b": 5.2, "along c": 4.86}, "birefringence_at_long_wavelengths": 0.262, "birefringence_at_589_nm": 0.365, "abbe_number": null, "onset_of_direct_absorption_at_1_per_μm_eV": 1.47, "onset_above_band_gap_eV": 0.39, "onset_of_direct_absorption_at_10_per_μm_eV": 2.05, "direct_absorption_at_589_nm_per_μm": 13, "efficiency_of_an_ideal_solar_cell_0.5_μm_thick_by_direct_absorption_percent": 22.9}, "ground_state": {"method": "r²SCAN+rVV10", "program": "dft", "energy_above_hull_meV_per_atom": 21, "magnetic_order": "none"}, "notes_on_the_results": {"notes": ["Every transition is moved up by 0.28 eV, which makes the least direct gap 1.13 eV, as in HSE06. The band gap in HSE06 is 1.08 eV, and without phonons nothing is absorbed between the two.", "The transition across r²SCAN+rVV10's least direct gap, at a point near k = (0.33, 0, 0), is forbidden or nearly so: its Kane energy 2|p|²/m is under 0.01 eV. The first transition at that point whose mean Kane energy is 1 eV or more lies 1.31 eV higher.", "Direct absorption that is under 1 per μm, but can still matter in a thick piece, begins at the least direct gap of 1.13 eV.", "Some polarisation reaches 1 per μm at 1.30 eV, and at 1.61 eV all of them do, a spread of 0.30 eV. By axis, it is first reached at 1.60 eV along a, 1.61 eV along b and 1.30 eV along c.", "Up to 8 eV, the mean ε₂, smoothed by 0.1 eV, has a peak of 25 at 3.4 eV.", "Light of 589 nm lies above the direct gap, so the index there is the real part of a complex one, which we haven't tested and which can change fast with the wavelength. The mean index rises by 0.3789 from 656 to 486 nm, for an Abbe number of 10.5, which doesn't count, since the crystal absorbs at or near those wavelengths.", "Sunlight (AM1.5G) offers 44.6 mA/cm² above the band gap of 1.08 eV, of which a film 500 nm thick on a mirror, with no reflection at its front, absorbs 31.9. With only the radiative loss of a perfect absorber with that gap, a film's efficiency would be 22.9%.", "Spin–orbit coupling, which is left out, narrows the least direct gap by 0.38 eV, and may move the onsets by as much. A solar cell's efficiency could be far from this one.", "Spin–orbit coupling may invert these bands, which would make this spectrum's edge false.", "The remaining notes are on the crystal's structure and ground state.", "Learned potentials relaxed some other structures of this formula and put them higher, and DFT didn't calculate them, so one may still be lower."]}, "run_times": {"this_property": ["HSE06 single point with band energies (28 atoms, 12 k-points, bands at 8 k-points): 40 s on 32 vCPUs (AMD EPYC).", "r²SCAN+rVV10 single point with independent-particle optics (28 atoms, 60 k-points, 30-point k-mesh for the optics, 262 bands, k·p interpolation between the k-points): 56 s on 16 vCPUs (AMD EPYC).", "r²SCAN+rVV10 single point with independent-particle optics (28 atoms, 60 k-points, 1 k-point for the optics, 42 empty bands): 30 s on 16 vCPUs (AMD EPYC).", "Together these used 44 vCPU-minutes."]}}